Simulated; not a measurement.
{"step": "cyclo[CH2CH2CH2CH2CH2CH2]* → cyclo[CH2CH2CH2CH2CH2CH]* + H*", "face": "Ru(0001)", "about": "Part of a network of reactions for the thermal atomic layer deposition of Ru on itself. The slab was cut from the crystal at rev-vdW-DF2's lattice (a = 2.711, c = 4.276 Å), and is 6.4 Å thick, with its lowest 50% of atoms held. In rev-vdW-DF2's tests of this slab with Cl, CO and an adatom, a finer k-mesh than the energies' moved an energy of adsorption by up to 0.01 eV (0.5%), a wider cell (where the site was the same) by 0.01 eV (0.6%), and more held layers by 0.07 eV (3.3%), where the percentages are of those energies' mean size.", "method": "Plane-wave PAW DFT in our DFT code. rev-vdW-DF2 made the structures and vibrations, from starts that learned potentials proposed, and r²SCAN+rVV10, optB88-vdW and RPBE are single points on those structures. optB88-vdW is close kin to rev-vdW-DF2, so their agreement shows little, and RPBE has no dispersion, so it binds large fragments too weakly. A star marks what is adsorbed. Each fragment is alone in its cell on a clean face, where a film that grows is crowded and rough. Energies are electronic, with no zero-point energy unless they say so. The slab is Ru64, with its lowest 32 atoms held, in a cell of 1.02 nm² by 25 Å, with a dipole correction. Its k-mesh is 2×2 shifted for structures and 3×3 shifted for energies, which are extrapolated from a Gaussian smearing of 0.2 eV. Each energy had a search for lower electronic states. rev-vdW-DF2's also tested for a magnet, and the other methods have spin only where it found one. Wavenumbers are with the slab held still, so by the reduced mass the stretch of a bond to one of its atoms is too low, by up to about half where that atom is much the lighter. Reactants and products are each at their lowest found, and apart, from runs that aren't among those timed here. Free molecules and solids were relaxed in rev-vdW-DF2 too, in cells and meshes of their own, and each method has one cutoff for them and the slab. Atoms count as bonded within 1.22 times the sum of their covalent radii plus 0.1 Å, and hollows of different stacking aren't told apart.", "search": "The learned potential PET-MAD began 18 scans and 40 guesses with the bonds half made, and refined the lowest, which it also tried at 24 other places. Another learned potential climbed from 32 copies of the lowest tops. DFT tried 2 of the lowest paths, and a lower one may exist. Moves between sites and conformers are taken to be faster than the step. One calculator jumped between all these structures, which is the likely cause of any warning on its trajectory's energy.", "known_errors": ["Against 15 barriers of small molecules on Ru, Rh, Ir and NiAl, derived from measurements (three are those of functionals that match molecular beams, one of them RPBE), the mean absolute error was 0.41 eV (46% of the mean size) in rev-vdW-DF2, 0.50 (55%) in r²SCAN+rVV10, 0.35 (39%) in optB88-vdW and 0.16 (18%) in RPBE. On average rev-vdW-DF2 put the 7 from the gas 0.56 eV (77%) too low, the 5 splittings on the surface 0.29 eV (31%) too low and the 3 recombinations 0.28 eV (22%) too high. In rev-vdW-DF2, 29 differences between them of over 0.2 eV (0.87 on average) were 58% off, and 86% had the right sign. So rev-vdW-DF2 missed our pass mark (0.2 eV and 25%, with differences under 50% off and 85% right in sign). RPBE met it. Trends between faces are barely tested. No measured case had a halogen, a precursor or a large ligand, or was on Mo or a silicide.", "A random 162 steps were searched again on PET-MAD alone, about three times as hard and from another seed. In rev-vdW-DF2 its top was over 0.1 eV lower (about 14% of a typical barrier) in 24, and that much higher in 11. Only 10 of the lower ones were converged saddles that lead to the products, and those were at most 0.5 eV lower.", "As a test of the program alone, VASP made r²SCAN+rVV10 single points on the same structures for 1099 steps of smaller fragments without spin. Its barriers differed from our DFT code's by a mean 0.004 eV (0.6% of their mean size), and by at most 0.03."], "outcome": "The top is a saddle that was converged on DFT's forces, with a negative curvature along its mode. DFT relaxations from its two sides gave the structures before and after it. Those could stop at 0.05 eV/Å, so either may be a shelf and no true minimum.", "top_above_the_reactants_eV": {"rev-vdW-DF2": 0.67, "r²SCAN+rVV10": 0.65, "optB88-vdW": 0.79, "RPBE": 0.97, "range": "0.32 eV, 42% of their mean size (0.14 eV without RPBE)"}, "top_above_the_free_molecule_eV": {"rev-vdW-DF2": -0.04, "r²SCAN+rVV10": -0.25, "optB88-vdW": 0.0, "RPBE": 1.39, "range": "1.64 eV, 390% of their mean size (0.25 eV without RPBE)", "signs": "differ, but only by RPBE's"}, "reaction_energy_eV": {"rev-vdW-DF2": -0.12, "r²SCAN+rVV10": -0.24, "optB88-vdW": 0.06, "RPBE": 0.28, "range": "0.52 eV, 297% of their mean size (0.30 eV without RPBE)", "signs": "differ"}, "rates": {"about": "By transition-state theory, at kT/h over the highest in free energy of the top and the two sides, with no tunnelling, diffusion or count of equivalent paths. Where two fragments meet, a constant is per site, and is to be multiplied by both coverages. The adsorbate's atoms vibrate harmonically on a rigid slab, with imaginary modes and those under 50 cm⁻¹ raised to that, which understates the entropy of what is loosely bound.", "°C": [200, 300, 400], "forward": {"rev-vdW-DF2_zero_point_change_to_the_top_eV": -0.15, "rev-vdW-DF2_prefactor_over_the_top_at_300_°C_per_s": "2.2e+12", "log10_rate_constant_per_s": {"rev-vdW-DF2": [6.7, 7.8, 8.5], "r²SCAN+rVV10": [6.9, 7.9, 8.6], "optB88-vdW": [5.4, 6.7, 7.6], "RPBE": [3.5, 5.1, 6.2], "range": [3.4, 2.8, 2.4], "range_without_RPBE": [1.5, 1.2, 1.0]}}, "backward": {"rev-vdW-DF2_zero_point_change_to_the_top_eV": 0.0, "rev-vdW-DF2_prefactor_over_the_top_at_300_°C_per_s": "2.3e+13", "log10_rate_constant_per_s": {"rev-vdW-DF2": [4.9, 6.4, 7.5], "r²SCAN+rVV10": [3.7, 5.5, 6.7], "optB88-vdW": [5.5, 6.9, 7.9], "RPBE": [6.0, 7.4, 8.3], "range": [2.3, 1.9, 1.6], "range_without_RPBE": [1.8, 1.4, 1.2]}}, "from_the_gas": {"about": "Of an ideal gas that is trapped at every collision, and then either leaves or takes this step, on 15 sites a nm².", "collisions_per_site_and_s_at_10_Pa": [8800.0, 8000.0, 7400.0], "log10_chance_per_collision": {"rev-vdW-DF2": [-1.0, -1.3, -1.4], "r²SCAN+rVV10": [0.0, -0.1, -0.2], "optB88-vdW": [-1.4, -1.6, -1.7], "RPBE": [-16.2, -13.8, -12.1], "range": [16.2, 13.7, 11.9], "range_without_RPBE": [1.4, 1.5, 1.5]}}}, "in_rev-vdW-DF2": {"apart": {"cyclo[CH2CH2CH2CH2CH2CH2]*": "no bond to the slab", "cyclo[CH2CH2CH2CH2CH2CH]*": "C to 2 Ru; H to 1 Ru (×2)", "H*": "H to 3 Ru"}, "along_the_path": {"before": {"eV_against_the_top_on_the_structures_mesh": -0.67, "parting_C16–H17_Å": 1.13, "bonded": "no bond to the slab"}, "top": {"eV_against_the_top_on_the_structures_mesh": 0.0, "parting_C16–H17_Å": 1.64, "bonded": "C to 1 Ru; H to 1 Ru"}, "after": {"eV_against_the_top_on_the_structures_mesh": -0.33, "parting_C16–H17_Å": 2.43, "bonded": "C to 1 Ru; H to 3 Ru"}}, "at_the_top": {"bonds_to_the_slab_Å": {"C16–Ru(s)": [2.33], "H17–Ru(s)": [1.68]}, "own_bonds_Å": {"C1–C4": 1.52, "C4–C7": 1.53, "C7–C10": 1.53, "C10–C13": 1.52, "C1–C16": 1.52, "C13–C16": 1.52}, "bader_charge_e": -0.12, "bader_charges_e": {"C1": 0.04, "C4": 0.03, "C7": 0.04, "C10": 0.03, "C13": 0.04, "C16": -0.14}, "work_function_eV": {"clean": 5.3, "with_it": 4.33}, "d_band_centre_of_the_bonded_atoms_when_clean_eV": -1.46, "largest_move_of_a_slab_atom_Å": 0.07, "wavenumbers_cm-1": "882i 44 53 83 113 129 196 296 303 406 440 452 488 588 744 777 810 837 853 879 900 1000 1016 1021 1054 1073 1079 1101 1187 1217 1227 1249 1285 1291 1298 1326 1331 1387 1388 1390 1400 1429 1786 2638 2648 2833 2836 2879 2882 2909 2911 2961 2964 2965", "structure_Å": "C1 0.00 0.00 3.10; H2 0.40 -0.29 4.09; H3 -0.17 -0.95 2.55; C4 -1.32 0.74 3.29; H5 -1.80 0.90 2.29; H6 -2.04 0.13 3.84; C7 -1.13 2.11 3.96; H8 -0.84 1.95 5.01; H9 -2.08 2.66 3.97; C10 -0.05 2.95 3.28; H11 0.13 3.89 3.83; H12 -0.43 3.29 2.28; C13 1.26 2.19 3.09; H14 1.71 1.99 4.08; H15 2.00 2.81 2.54; C16 1.05 0.85 2.40; H17 0.04 1.42 1.24; H18 2.01 0.30 2.32; Ru(s) 1.08 0.83 0.06"}}, "notes": ["In RPBE the reactant lies above the free molecule at this structure, so that method's rates here mean little.", "No barrier was sought between the gas and its adsorbed state."], "run_times": ["a search for a fragment's poses with the learned potential PET-MAD (82 atoms): 258 s on 16 vCPUs (AMD EPYC).", "a search for a step's saddles with the learned potential PET-MAD (82 atoms): 351 s on 16 vCPUs (AMD EPYC).", "rev-vdW-DF2 search for a saddle and its ends in our DFT code, with the learned potential PET-MAD choosing the steps (82 atoms): 484 s on 16 vCPUs (AMD EPYC).", "rev-vdW-DF2 relaxation of a slab in our DFT code (64 atoms): 29 s on 16 vCPUs (AMD EPYC).", "rev-vdW-DF2 single point on a slab in our DFT code, with a search for lower electronic states, 3 runs (64 to 82 atoms): 18 to 319 s each on 16 vCPUs (AMD EPYC).", "r²SCAN+rVV10 single point on a slab in our DFT code, with a search for lower electronic states, 2 runs (64 to 82 atoms): 115 to 127 s each on 16 vCPUs (AMD EPYC).", "optB88-vdW single point on a slab in our DFT code, with a search for lower electronic states, 2 runs (64 to 82 atoms): 35 to 50 s each on 16 vCPUs (AMD EPYC).", "RPBE single point on a slab in our DFT code, with a search for lower electronic states, 2 runs (64 to 82 atoms): 31 to 40 s each on 16 vCPUs (AMD EPYC).", "searches for saddles and their ends with a learned potential, and not DFT (82 atoms): 18 s on one shared H100.", "rev-vdW-DF2 force constants of an adsorbate by finite differences in our DFT code, 3 runs (82 atoms): 481 to 526 s each on 16 vCPUs (AMD EPYC)."]}